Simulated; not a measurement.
{"film": "amorphous InGaZnO₄", "defect": "one H in an oxygen vacancy", "method": "Plane-wave PAW DFT in VASP 6.6.1, with the potentials In_d, Ga_d_GW, Zn, O and H, at 450 eV, in a periodic amorphous cell of about 72 metal atoms, made self-consistent at the one k-point (¼, ¼, ¼). Each run begins with a rough one in PBEsol, which in a charged cell gives a BRMIX warning, as it starts from neutral atoms. Every run is a single point at a structure that r²SCAN relaxed in our DFT code, in a cell that a learned potential had quenched. A defect's structure is a minimum from a search about one site. It needn't be the lowest there, nor its charge the stable one. The cell has one defect for about 100 O, and a uniform background cancels any charge. Its O are matched to the perfect film's by the least movement, which also names any vacant site, and a distance from the defect is from the nearest of that site and its H. r²SCAN and LAK are meta-GGAs, and HSE06 is a screened hybrid. A quadrupole coupling, as NMR sees it, is C_Q = eQV_zz/h, where V_zz is the largest principal value in size of the electric field gradient at the nucleus, with the atoms at rest and no spin. η is that tensor's asymmetry, from 0 to 1, and near 1 the sign of C_Q means little. Q is 2.85783 for ²H, −25.58 for ¹⁷O, 772 for ¹¹⁵In, 107 for ⁷¹Ga and 122 for ⁶⁷Zn, in mb (Pyykkö, Mol. Phys. 116, 1328, 2018), the last good to 8%. The cores are frozen, so their polarisation is left out. The atoms described are any H, any hydroxyl's O, the nearest metal to any H on metal and, where electrons are trapped, the nearby metal or pair of metals whose spheres gain most s electrons in r²SCAN. Beside an H, those must also match the metals that hold the electrons in our DFT code. If that leaves no O or no metal, the most changed one is added, which is that within 4 Å whose 1s level the defect moves most, up or down. In, Ga and Zn count as bonded to O within 2.65, 2.35 and 2.5 Å, and to H within 2.45, 2.2 and 2.25, and H to O within 1.3.", "film's_making": "The film is modelled by 8 cubic, periodic and stoichiometric cells of 168 atoms, with no surface and no hydrogen of their own. A learned potential cooled each from a melt, at 10 K/ps from 1,900 to 700 K, at no pressure. r²SCAN relaxed the cells to zero pressure, though a cube keeps a shear stress of about 1 GPa, and aged them: it put a vacancy (neutral, and +2) or a proton at each O, or a hydride beside each metal atom, relaxed, undid that and relaxed again, and kept any form that was over 0.04 eV lower with no O–O or metal–metal bond. A wider search can still find lower ones. A sputtered or ALD film isn't made so, and its structure may differ.", "known_errors": "Against PySCF's r²SCAN with all electrons in 11 small molecules, the gradients at In, Ga and Zn were on average 10 to 12% too small with the usual potentials, and 2 to 4% with semicore ones, which free the next s and p shells. With either they were about 4% too small at O, and 3% too large at H. In four cells of amorphous InGaZnO₄, semicore potentials raised In's by 10%, Ga's by 9% and Zn's by 4%. No value here is corrected for that. In five defects' cells with the usual potentials, a cutoff of 600 eV or four k-points moved an element's in r²SCAN by under 1% on average. No larger cell was tried, and no second code has repeated a film.", "lab_check": "Against seven measured couplings of Zn, Ga and O in crystalline oxides and hydroxides, r²SCAN's median miss was 20%, which misses our bar of 15%, LAK's 20% and HSE06's 18%. r²SCAN's were 20 to 26% too small at three Ga, 43% at the one Zn, and up to 17% too large at three O. With semicore potentials, which we tried afterwards, its median miss was 18%. We found none at In or H, or in a film.", "series": "Quadrupole couplings: single H atoms in oxygen vacancies in amorphous InGaZnO₄", "cell": {"name": "cell 5, site 89", "atoms_with_no_defect": "In24 Ga24 Zn24 O96", "side_Å": 12.84, "film's_density_g/cm³": 5.84}, "charge": "−1", "hydrogen_is": "H on metal", "metals_about_the_vacant_site_in_the_perfect_film": "InZn3", "atoms_within_4_Å_of_the_defect_or_described_below,_by_their_numbers_in_this_cell,_xyz_in_Å": "the vacant site: 2.58 -0.66 0.57; H 167: 0.00 0.00 0.00; In 16: 3.15 -1.74 1.29; Zn 56: 0.95 -0.30 -1.22; Zn 54: -0.64 1.26 1.26; Zn 61: 1.52 -0.07 2.41; O 163: -0.41 -0.49 2.23; O 153: 2.64 -3.07 -0.34; O 137: -1.42 2.25 -0.44; In 19: -1.57 -1.87 1.22; O 88: -0.02 -2.13 -1.79; O 85: 2.25 1.42 -1.30; O 98: 1.19 1.83 1.91; O 102: -0.02 0.54 -2.86; Zn 66: 3.81 0.37 -1.96; O 155: 5.37 -1.49 1.34; O 93: -2.89 -0.02 0.97; O 135: 4.34 1.60 1.67; O 118: 2.45 -1.00 -2.57; In 4: 2.63 2.54 0.53; In 14: -1.94 1.25 -2.33; O 130: 4.97 -1.74 -1.51; Ga 37: 0.83 -3.32 -0.68; O 159: 2.70 -3.37 2.73; O 82: -0.16 -3.42 0.85; Zn 53: 5.92 0.50 0.86; Ga 42: 1.33 1.88 -2.95; O 77: 5.38 1.19 -1.10; Ga 30: 3.65 -2.42 -2.59; O 126: -2.93 -0.67 -2.33; O 121: -2.94 -2.41 -0.29; O 87: -1.98 2.32 2.30; O 97: 4.45 -0.98 3.95; Ga 25: -3.80 -0.59 -0.60; O 81: 1.41 -0.58 4.28; Zn 55: 0.32 -1.33 -3.67", "about_this_form": ["Its H is bonded as at charge +1, and metals nearby trap the two further electrons. Except in Ga-rich films with no In, such forms nearly always lie over their site's form at +1 in HSE06, even with the Fermi level at the conduction edge.", "The film doesn't go back once this defect is undone, so its changes include a lasting rearrangement."], "nuclei": [{"nucleus": "²H of atom 167", "is": "an H on metal", "neighbours_(and_how_many_O_each_metal_has)": "Zn at 1.58 Å (4 O), Zn at 1.90 Å (4 O); nearest O at 2.32 and 2.70 Å", "C_Q_MHz": {"r²SCAN": 0.076, "LAK": 0.078, "HSE06": 0.078}, "η": {"r²SCAN": 0.13, "LAK": 0.13, "HSE06": 0.14}}, {"nucleus": "¹⁷O of atom 81", "is": "the most changed O within 4 Å", "neighbours_(and_how_many_O_each_metal_has)": "Zn at 1.89 Å (4 O), Zn at 1.94 Å (3 O), In at 2.05 Å (4 O), Zn at 2.33 Å (5 O)", "from_the_defect_Å": 3.89, "in_the_perfect_film": "Zn at 1.94 Å (4 O), Zn at 1.94 Å (4 O), In at 2.17 Å (5 O), Zn at 2.20 Å (4 O)", "moved_from_there_Å": 0.39, "in_the_perfect_film_in_r²SCAN": {"C_Q_MHz": 3.47, "η": 0.8}, "C_Q_MHz": {"r²SCAN": 4.05, "LAK": 3.81, "HSE06": 4.19}, "η": {"r²SCAN": 0.82, "LAK": 0.77, "HSE06": 0.86}}, {"nucleus": "⁶⁷Zn of atom 56", "is": "the nearest metal to an H on metal", "neighbours": "O at 2.08, 2.13, 2.15 and 2.15 Å; H at 1.58 Å; nearest metal Zn at 2.73 Å", "from_the_defect_Å": 1.58, "in_the_perfect_film": "O at 1.99, 2.07, 2.12, 2.17 and 2.21 Å; nearest metal Zn at 2.75 Å", "moved_from_there_Å": 0.47, "in_the_perfect_film_in_r²SCAN": {"C_Q_MHz": 19.3, "η": 0.25}, "C_Q_MHz": {"r²SCAN": -23.4, "LAK": -24.1, "HSE06": -24.6}, "η": {"r²SCAN": 0.82, "LAK": 0.82, "HSE06": 0.77}}, {"nucleus": "¹¹⁵In of atom 16", "is": "a metal with a share of the trapped electrons", "neighbours": "O at 2.17, 2.22 and 2.23 Å; nearest metal Zn at 2.58 Å", "from_the_defect_Å": 1.42, "in_the_perfect_film": "O at 2.06, 2.06, 2.10, 2.15 and 2.34 Å; nearest metal Ga at 3.00 Å", "moved_from_there_Å": 0.78, "s_electrons_gained_in_r²SCAN": 0.23, "in_the_perfect_film_in_r²SCAN": {"C_Q_MHz": 195, "η": 0.4}, "C_Q_MHz": {"r²SCAN": -284, "LAK": -299, "HSE06": -297}, "η": {"r²SCAN": 0.45, "LAK": 0.42, "HSE06": 0.45}}, {"nucleus": "⁶⁷Zn of atom 61", "is": "a metal with a share of the trapped electrons", "neighbours": "O at 1.94, 1.99 and 1.99 Å; nearest metal In at 2.58 Å", "from_the_defect_Å": 2.2, "in_the_perfect_film": "O at 1.94, 1.98, 1.99 and 2.07 Å; nearest metal Zn at 2.84 Å", "moved_from_there_Å": 0.27, "s_electrons_gained_in_r²SCAN": 0.06, "in_the_perfect_film_in_r²SCAN": {"C_Q_MHz": 18.9, "η": 0.75}, "C_Q_MHz": {"r²SCAN": 10.9, "LAK": 11.5, "HSE06": 11.5}, "η": {"r²SCAN": 0.45, "LAK": 0.32, "HSE06": 0.4}}], "other_atoms_within_4_Å": {"columns": "the atom (and its neighbours), its distance from the defect in Å, C_Q in MHz in the perfect film in r²SCAN, the same here in r²SCAN, LAK and HSE06, and η here in r²SCAN", "rows": ["Zn 54 (4 O and 1 H, was 4 O) 1.90 -18.2 -11.9 -12.1 -12.4 0.54", "O 163 (InZn3) 2.32 2.23 -2.53 -2.38 -2.69 0.85", "O 153 (In2Ga) 2.58 -4.45 3.54 3.32 3.69 0.65", "O 137 (In3Zn) 2.70 2.14 2.69 2.48 2.90 0.69", "In 19 (5 O) 2.73 114 273 269 286 0.72", "O 88 (InGaZn2) 2.78 2.71 3.69 3.44 3.88 0.60", "O 85 (InGaZn2) 2.81 -2.88 -3.19 -3.09 -3.33 0.42", "O 98 (InZn3) 2.90 0.94 1.02 0.91 1.16 0.57", "O 102 (InGaZn2) 2.91 -2.93 3.16 2.91 3.31 0.80", "Zn 66 (5 O) 3.00 11.1 35.7 36.5 35.9 0.34", "O 155 (InGa2Zn) 3.01 1.45 -1.46 -1.38 -1.52 0.82", "O 93 (In3Ga) 3.05 -3.22 -2.66 -2.59 -2.73 0.08", "O 135 (InGaZn) 3.07 5.83 6.01 5.69 6.18 0.31", "O 118 (Ga2Zn3, was Ga2Zn2) 3.16 -1.63 -2.09 -1.99 -2.19 0.47", "In 4 (6 O) 3.20 99 -117 -116 -123 0.64", "In 14 (5 O) 3.27 -254 -190 -188 -200 0.70", "O 130 (Ga2Zn2) 3.35 -3.52 4.31 -4.10 -4.48 1.00", "Ga 37 (4 O) 3.42 14.7 9.5 9.5 9.7 0.12", "O 159 (In2Zn2) 3.47 -3.28 3.64 3.37 3.80 0.71", "O 82 (InGaZn) 3.53 3.64 4.00 3.71 4.20 0.58", "Zn 53 (5 O) 3.54 -7.4 -7.9 -8.1 8.0 0.96", "Ga 42 (4 O) 3.74 17.3 -21.5 -21.5 -22.4 0.59", "O 77 (GaZn3) 3.75 -4.02 3.50 3.40 3.60 0.93", "Ga 30 (4 O, was 5 O) 3.77 23.4 27.4 27.8 28.4 0.22", "O 126 (In2GaZn) 3.80 2.10 2.33 2.22 2.46 0.47", "O 121 (In3Ga) 3.81 -1.18 -1.55 -1.46 -1.62 0.88", "O 87 (InGaZn) 3.81 3.72 4.25 -3.87 4.51 0.98", "O 97 (GaZn2) 3.88 5.23 4.80 4.50 4.93 0.07", "Ga 25 (5 O) 3.89 -8.8 9.7 9.9 10.1 0.61", "Zn 55 (5 O) 3.92 22.4 25.9 26.5 26.3 0.62"]}, "run_times": ["r²SCAN ground state, with core levels and field gradients, in VASP, 2 runs (168 atoms): 502 to 1,651 s each on 16 vCPUs (AMD EPYC, Intel Xeon).", "LAK ground state, with core levels and field gradients, in VASP (168 atoms): 1,166 s on 16 vCPUs (AMD EPYC).", "HSE06 ground state, with core levels and field gradients, in VASP (168 atoms): 3,542 s on 16 vCPUs (AMD EPYC)."]}